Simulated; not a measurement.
{"formula": "YNi3P2", "space_group": "C2/m", "property": "relaxed structure and formation energy", "method": {"name": "r²SCAN", "program": "dft", "known_error": "On compounds other than oxides and halides in our tests, it missed measured formation enthalpies by 0.06 eV per atom and volumes by 1.6% on average. Its competing phases and elements may have used any of our builds. Put on one zero, their energies agreed within 0.13 meV per atom in nine of ten, but about one magnetic run in fifty ended in another state."}, "notes": ["A learned potential took the relaxation's first steps, and DFT finished it. No distortion of lower symmetry was looked for, except any that an order of spins or orbitals brings, so the crystal may be unstable against one.", "The hull is built from a list of measured and predicted phases of these elements, in the same method. Most of those were relaxed by a learned potential and then loosely by DFT, which in a few left the potential's cell as it was.", "In our tests the cohesive energies of 22 transition metals missed by 0.4 eV per atom on average, and a compound carries its elements' errors in proportion.", "The states at the Fermi level are averaged over about 0.1 eV.", "A label such as Ni1 counts that element's sites, in the structure's order.", "The formation energy is relative to hcp Y (ferromagnetic in r²SCAN, unlike the real metal; the moments lower that metal by about 40 meV per Y atom), ferromagnetic fcc Ni and black P (measured enthalpies usually start from red P or else from white P, which lies higher)."], "structure": {"cell": {"a": 14.054, "b": 3.72, "c": 6.803, "beta": 114.71}, "sites": [["Y", "4i", 0.1543, 0, 0.0684], ["Ni", "4i", 0.0427, 0, 0.3662], ["Ni", "4i", 0.3169, 0, 0.5655], ["Ni", "4i", 0.4028, 0, 0.3171], ["P", "4i", 0.1877, 0, 0.6744], ["P", "4i", 0.4808, 0, 0.8208]], "relaxed_in": "r²SCAN", "before_relaxation": {"source": "a calculated one from the Alexandria database", "space_group": "C2/m", "cell": {"a": 14.176, "b": 3.751, "c": 6.84, "beta": 114.9}, "sites": [["Y", "4i", 0.1543, 0, 0.069], ["Ni", "4i", 0.0426, 0, 0.3665], ["Ni", "4i", 0.3167, 0, 0.5654], ["Ni", "4i", 0.402, 0, 0.3145], ["P", "4i", 0.1883, 0, 0.6762], ["P", "4i", 0.4809, 0, 0.8219]]}}, "values": {"formation_energy_eV_per_atom": -0.938, "energy_above_hull_meV_per_atom": 57, "cohesive_energy_eV_per_atom": 5.08, "band_gap_eV": 0.0, "states_at_fermi_level_per_eV_per_atom": 0.67, "unenhanced_sommerfeld_coefficient_mJ_per_K2_per_mol_of_atoms": 1.58, "density_g_per_cm3": 6.72, "volume_Å3_per_atom": 13.46, "magnetic_order": "none", "dimensions_of_bonding": 3, "is_polar": false, "nearest_neighbours_Å": {"Ni–P": 2.2, "Y–P": 2.86}, "neighbours": {"Y": "7 P (2 at 2.86, 1 at 2.91 and 4 at 2.97 Å), 8 Ni at 3.00 to 3.19 Å and 4 Y (2 at 3.70 and 2 at 3.72 Å)", "Ni1": "3 P (2 at 2.20 and 1 at 2.23 Å), 7 Ni at 2.57 to 2.70 Å and 2 Y at 3.04 and 3.09 Å", "Ni2": "4 P (2 at 2.23 and 2 at 2.46 Å), 5 Ni (1 at 2.45, 2 at 2.53 and 2 at 2.61 Å) and 3 Y (2 at 3.00 and 1 at 3.19 Å) [NiP₄ tetrahedron, uneven bonds, angles 98 to 117°]", "Ni3": "3 P (1 at 2.20 and 2 at 2.27 Å), 6 Ni at 2.45 to 2.82 Å and 3 Y (2 at 3.04 and 1 at 3.18 Å)", "P1": "6 Ni (2 at 2.23, 2 at 2.27 and 2 at 2.46 Å) and 3 Y (2 at 2.86 and 1 at 2.91 Å)", "P2": "4 Ni (3 at 2.20 and 1 at 2.23 Å), 1 P at 2.27 Å and 4 Y at 2.97 Å"}, "lowest_mixture_of_other_formulas": [{"formula": "Y6Ni20P13", "space_group": "P-6", "share_of_atoms": 0.929, "formation_energy_eV_per_atom": -0.968, "structure_is_from": "the Materials Project"}, {"formula": "YNiP", "space_group": "P6_3/mmc", "share_of_atoms": 0.071, "formation_energy_eV_per_atom": -1.334, "structure_is_from": "the Materials Project"}], "energy_above_that_mixture_meV_per_atom": 57}, "notes_on_the_results": {"notes": ["Through its 7 P, Y shares faces with 3 Y, edges with 4 Y and 8 Ni, and corners with 18 Ni. Through its 3 P, Ni1 shares edges with 2 Y and 2 Ni, and corners with 7 Y and 7 Ni (Ni–P–Ni 73 to 116°). Through its 4 P, Ni2 shares edges with 3 Y and 5 Ni, and corners with 7 Y and 8 Ni (Ni–P–Ni 98 to 141°). Through its 3 P, Ni3 shares edges with 3 Y and 1 Ni, and corners with 4 Y and 11 Ni (Ni–P–Ni 73 to 141°).", "Another structure of this formula, one from Alexandria in space group C2/m too but with its atoms arranged differently, lies 48 meV per atom below the crystal. That structure has a formation energy of −0.985 eV per atom and 13.3 Å³ per atom, and is listed with 18 atoms in its primitive cell. On its own mesh of k-points, that structure's gap is zero in r²SCAN.", "No lower state came from starting with parallel or opposed spins. The first, coarse run had moments, which died in the relaxation."]}, "run_times": {"relaxation_and_ground_state": ["The learned potential PET-OMat, first guess at the structure, which DFT may not use (12 atoms): 8 s on 4 vCPUs (AMD EPYC).", "r²SCAN single point, 2 runs (12 atoms): 16 s (200 k-points, light settings) and 20 s (60 k-points, spin-polarised) on 4 vCPUs (Intel Xeon).", "r²SCAN single point, 11 runs (12 atoms): from 5 s (200 k-points, spin-polarised, light settings) to 36 s (648 k-points) on 16 vCPUs, summing to 2.3 min.", "r²SCAN relaxation, 2 runs (12 atoms, 240 k-points, spin-polarised, 6 steps): 14 to 15 s each on 16 vCPUs (AMD EPYC).", "r²SCAN single point with band energies (12 atoms, 288 k-points, bands at 424 k-points): 20 s on 16 vCPUs (Intel Xeon).", "Together these used 53 vCPU-minutes."]}}